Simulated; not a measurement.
{"formula": "Y2FeGa3", "space_group": "P6_3/mmc", "property": "plasma frequency and Fermi velocity", "method": {"name": "r²SCAN", "program": "The DFT code and BoltzTraP2 26.3.1", "known_error": "In our tests on 28 metals, its plasma frequencies missed the measured ones by 13% in the median and were mostly too high, most of all in the magnets Fe and FeSn, at 1.7 and 2.6 times the measured."}, "notes": ["BoltzTraP2 interpolated the bands from 3740 irreducible k-points. The sums over the Fermi surface are at 300 K, without spin–orbit coupling, averaged over magnetic domains. The plasma frequency is Drude's, unscreened. All electrons are taken to have one mean free path λ, which isn't calculated. Correlations that make electrons heavier are left out.", "These are the figures of the magnetic order that is given, and can change much with that order.", "The remaining notes are on the crystal's structure and ground state.", "r²SCAN puts the magnetic metals Cr, Fe and Co too low in energy beside many of their compounds, so one that has been made can seem unstable, most of all where that element is among its competing phases.", "r²SCAN can give a metal moments that are too large, or that the real one lacks, and can choose the wrong order."], "caution": "The crystal's structure or ground state is in some doubt; see the notes after the results.", "values": {"plasma_frequency_eV": 2.32, "rms_fermi_velocity_1e5_m_per_s": 2.71, "resistivity_times_mean_free_path_1e-16_ohm_m2": 27.4, "lowest_plasma_frequency_eV": 2.27, "highest_plasma_frequency_eV": 2.34, "resistivity_times_mean_free_path_along_best_axis_1e-16_ohm_m2": 23.5, "resistivity_times_mean_free_path_along_worst_axis_1e-16_ohm_m2": 29.9}, "structure": {"cell": {"a": 5.516, "c": 8.534}, "sites": [["Y", "4f", "1/3", "2/3", 0.0582], ["Fe", "2a", 0, 0, 0], ["Ga", "6h", 0.835, 0.67, 0.25]], "relaxed_in": "r²SCAN", "starting_structure": "a calculated one from the Alexandria database"}, "ground_state": {"method": "r²SCAN", "program": "dft", "energy_above_hull_meV_per_atom": 134, "magnetic_order": "antiferromagnetic"}, "notes_on_the_results": {"notes": ["The plasma frequency is 2.34 eV in the ab plane and 2.27 along c, with a root mean square of 2.32. On their own k-mesh, these sums have 0.52 states per eV and atom at the Fermi level.", "The resistivity times λ is 29.9 × 10⁻¹⁶ Ω m² in the ab plane and 23.5 along c, with a harmonic mean of 27.4.", "The remaining notes are on the crystal's structure and ground state.", "A non-collinear magnetic order, of which none was calculated, is likely to be lower."]}, "run_times": {"this_property": ["r²SCAN single point with band energies, 22 runs (24 atoms, 210 k-points, spin-polarised): from 64 s (bands at 40 k-points) to 5.8 min (bands at 467 k-points) on 16 vCPUs, summing to 71 min.", "BoltzTraP2, band interpolation and Boltzmann transport, 5 runs (24 atoms, 28 bands): from 3 s (40 irreducible k-points) to 17 s (1,440 irreducible k-points) on 4 vCPUs (Intel Xeon), summing to 39 s.", "BoltzTraP2, band interpolation and Boltzmann transport (24 atoms, 28 bands, 3,740 irreducible k-points): 58 s on 32 vCPUs (AMD EPYC).", "Together these used 20 vCPU-hours."]}}